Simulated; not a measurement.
{"title": "C₂H₂(g) → C₂H₂*, at two top atoms that face each other across a trough (bare Ge and bare Ge) on otherwise H-covered Ge(110)", "sort": "addition to dangling bonds", "process": "epitaxy on Ge from the vapour, or its doping, pretreatment or contamination", "equation": "C₂H₂(g) → C₂H₂*", "surface": "H-covered Ge(110): unreconstructed. Each dangling bond bears H, except at the reacting site. The site is two top atoms that face each other across a trough (Ge and Ge), which are bare. What it costs to uncover a site isn't counted. In the equation, * marks a group on the surface.", "molecules": ["acetylene"], "series": [{"series": "addition to dangling bonds, as the crystal changes (reaction: C₂H₂(g) → C₂H₂*; face: (110); cover of the other sites: H; site: two top atoms that face each other across a trough)", "what_changes": "the crystal", "here": "Ge, at two top atoms that face each other across a trough (bare Ge and bare Ge)"}, {"series": "addition to dangling bonds, as the reaction changes (crystal: Ge; face: (110); cover of the other sites: H; at two top atoms that face each other across a trough (bare Ge and bare Ge))", "what_changes": "the reaction", "here": "C₂H₂(g) → C₂H₂*"}], "method": {"slab": "The slab has 5 atomic layers, and was built at the bulk's r²SCAN+rVV10 lattice constants. Its lowest layer is held, as is the underside's ending of H. The top's reconstruction and cover were chosen, and weren't tested against others. For this record DFT relaxed all but the 24 held atoms of the slab's 82 (Ge₆₀H₂₂), in a periodic cell of 12.00 by 11.31 Å at 90° (1.36 nm²) that is 27.5 Å high.", "dft": "Plane-wave PAW DFT in our DFT code, with a cutoff of 510 eV (around which the plane waves fade out), a 2×2 mesh of k-points shifted from Γ by 0.5 and 0.5 of a step, Gaussian smearing of 0.02 eV and a dipole correction. Each gas is one molecule in a box, at the same cutoff. Structures were converged on r²SCAN+rVV10's own forces, to 0.03 eV/Å unless a doubt says otherwise, by our optimiser, in which a learned potential only chooses the next point. Each energy is then a single point with a search for lower electronic states, magnetic ones included. The values in HSE06-D3(BJ), rev-vdW-DF2 and RPBE are such single points on r²SCAN+rVV10's structures, and not those methods' own minima or saddles. RPBE has no dispersion term, so can put a state that dispersion binds, as it does a large adsorbed molecule, far too high.", "search": "Paths were searched with the potential PET-MAD (PET-MAD-S 1.6, learned from r²SCAN without spin), with D3(BJ) added. From 1 choice of reacting atoms it relaxed 99 poses with the bonds half made, tried to climb from 10 of them to saddles, and drove the bonds from 10 other starts, and found 10 paths, repeats included. DFT puts this surface lowest with opposed spins on its two bare atoms, but the potential knows no spin and searched on the closed shell's structure, so a radical's route could have been missed. 2 of the lowest paths were then tried in DFT. The record gives one that runs downhill from the gas if there is one, and otherwise the lowest, preferring those without side reactions. Each saddle has a negative curvature in DFT, and was followed down on both sides. A lower path, or another reaction altogether, may exist. Any barrier between the gas and the path's start wasn't searched for in DFT.", "zero_point_terms": "They are harmonic, from the vibrations of 16 atoms at and around the reacting bonds, with all the others held. Each is for r²SCAN+rVV10's own states, and needn't suit a method whose value is between others."}, "known_errors": ["This sort of step missed our check against measurements. Against the measured activation energy of acetylene's sticking on Si(001), with zero-point terms added and the lowest of our mechanisms, r²SCAN+rVV10 was 0.50 eV too low (311% of its size). On the same structures the error was 0.48 eV (302%) in HSE06-D3(BJ), 0.41 eV (255%) in rev-vdW-DF2, 0.01 eV (6%) in RPBE. An apparent activation energy of sticking is only a rough measure of the saddle's energy from the gas.", "In 94 random steps of this kind, a second search with two to four times the tries found a path more than 0.1 eV lower, or one with no barrier, in 6, where barriers averaged 1.0 eV. Six slower ones hadn't ended, and neither search can find a mechanism that wasn't among its routes.", "On our structures, mostly of non-metals, VASP's single points repeated 133 of r²SCAN+rVV10's barriers to 0.008 eV on average (1% of their mean size), and 159 reaction energies to 0.012 eV (1%). A finer k-mesh moved such values by under 0.01 eV on average (under 1%), and by 0.17 eV at most.", "Energies are electronic ones, extrapolated to no smearing, with no zero-point, thermal or entropy terms and no spin–orbit coupling. They hold for this slab and coverage, and the slab's size wasn't varied for this case."], "doubts": ["Some of these results are doubtful; see the notes after them."], "reacting_bonds": {"site_and_mechanism": "one C atom bonds to each site", "bonds_to_form": ["C83–Ge8", "C84–Ge10"]}, "outcome": "Two saddles were found on the path.", "values": [{"quantity": "barrier", "definition": "The energy of saddle 2 less that of intermediate 1. It's the path's largest rise from a minimum to a later saddle.", "eV": null, "withheld_because": ["In intermediate 1 the gas has already added across two atoms of the surface, so the path from there only rearranges that product.", "The adsorbed state is already a radical that is bonded through one C atom, and the path's largest rise only leads from one form of the product to another."]}, {"quantity": "saddle's energy from the gas", "definition": "The energy of saddle 1 less that of the reactants apart. It's negative where the saddle lies below the gas's level.", "eV": null, "withheld_because": ["In intermediate 1 the gas has already added across two atoms of the surface, so the path from there only rearranges that product.", "The adsorbed state is already a radical that is bonded through one C atom, and the path's largest rise only leads from one form of the product to another."]}, {"quantity": "reverse barrier", "definition": "The energy of saddle 1 less that of the path's end. It's the largest such rise on the way back from the path's end.", "eV": null, "withheld_because": ["In intermediate 1 the gas has already added across two atoms of the surface, so the path from there only rearranges that product.", "The adsorbed state is already a radical that is bonded through one C atom, and the path's largest rise only leads from one form of the product to another."]}, {"quantity": "adsorption energy", "definition": "The energy of the adsorbed complex less that of the reactants apart. It's negative where the gas binds, before it reacts. Only places near the reacting sites were searched.", "eV": null, "withheld_because": ["The adsorbed state is already a radical that is bonded through one C atom, and the path's largest rise only leads from one form of the product to another."]}, {"quantity": "reaction energy", "definition": "The energy of the path's end less that of the reactants apart. It's negative where the step releases energy. The product is the minimum in which this path ends, and may not be the lowest.", "eV": {"r²SCAN+rVV10": -2.73, "HSE06-D3(BJ)": -2.86, "rev-vdW-DF2": -2.54, "RPBE": -2.07}, "agreement": "The slab's 3 methods with dispersion agree on the sign, and span 0.32 eV, or 12% of r²SCAN+rVV10's value. RPBE, without dispersion, has the same sign as r²SCAN+rVV10.", "zero_point_term_to_add_eV": {"r²SCAN+rVV10": 0.13}}], "notes": ["Where two minima follow each other on the path, the saddle between them wasn't located. They can differ in conformation or in bonding.", "The first search's path had its top at -0.05 eV from the reactants apart in r²SCAN+rVV10, and a saddle at which none of the step's bonds was clearly changing. So the search was repeated from another seed. That gave a path whose saddles and end reach -0.35 eV, and whose last energy, with any further reactions, is -2.26 eV. It was less sound or not clearly better, so this record gives the first. The first's last energy is -2.73 eV.", "No rate is given, since the barrier or the vibrations that were calculated don't support one."], "states": {"about": "All of these are r²SCAN+rVV10's, unless a key names another method. An atom's number is its place in the cell, and a bonded neighbour is any atom within about 1.3 times the sum of the covalent radii, which at a saddle can be a mere contact. Energies count from the surface before the step, with any arriving gas far away. An imaginary wavenumber is from DFT's curvature along a direction that the optimiser's model gave, so its size is a lower limit. Stiff vibrations are the harmonic ones above 1300 cm⁻¹, of the atoms around the reacting bonds alone. Bader's charges are left out where their basins were doubtful, and on a slab with covalent bonds between like atoms, where their signs can mislead. Löwdin's are on another scale, and are too positive by the electrons that their orbitals miss, as their mean shows. Atoms' moments are Hirshfeld's. A slab's gap and edges are those of the whole thin slab at its k-points, surface states and underside included, so they aren't the material's own. Those points omit Γ, so they can overstate even the slab's gap, and serve only to compare states. Where a molecule has no bound empty level, its LUMO is a state of its box. The dipole is the whole cell's, and is positive where its positive end is on top.", "in_order": [{"state": "the surface before the step", "is": "a minimum", "stiff_vibrations_per_cm": [2035, 2037, 2040, 2047], "bonded_neighbours_Å": {"Ge8": "Ge4 2.43, Ge20 2.44, Ge5 2.44", "Ge10": "Ge2 2.43, Ge22 2.44, Ge1 2.44"}, "loewdin_charges_e": {"Ge8": 0.01, "Ge10": 0.01, "mean of all atoms": 0.03}, "moments_muB": {"cell": 0.0, "Ge8": 0.51, "Ge10": -0.5}, "gap_eV": {"r²SCAN+rVV10": 0.79, "HSE06-D3(BJ)": 1.11}, "band_edges_from_the_vacuum_eV": {"r²SCAN+rVV10": {"highest_filled": -4.9, "lowest_empty": -4.11}, "HSE06-D3(BJ)": {"highest_filled": -5.04, "lowest_empty": -3.93}}, "dipole_e_Å": -0.06}, {"state": "the arriving gas", "is": "a molecule of C₂H₂", "stiff_vibrations_per_cm": [2062, 3416, 3518], "bonded_neighbours_Å": {"C83": "H86 1.06, C84 1.20", "C84": "H85 1.06, C83 1.20"}, "loewdin_charges_e": {"C83": -0.16, "C84": -0.16, "mean of all atoms": 0.05}, "homo_lumo_gap_eV": {"r²SCAN+rVV10": 7.35, "HSE06-D3(BJ)": 7.76}}, {"state": "the adsorbed complex", "is": "a minimum off the path, the lowest that was found with the gas whole, which may lie at another site", "energy_eV": -0.58, "lengths_Å": {"C84–Ge8": 1.98, "C83–Ge8": 2.88}, "stiff_vibrations_per_cm": [1616, 2033, 2036, 2039, 2047, 3013, 3238], "bonded_neighbours_Å": {"Ge8": "C84 1.98, Ge5 2.43, Ge4 2.44, Ge20 2.45", "C83": "H86 1.08, C84 1.29", "C84": "H85 1.09, C83 1.29, Ge8 1.98"}, "loewdin_charges_e": {"Ge8": 0.27, "C83": -0.13, "C84": -0.34, "mean of all atoms": 0.03}, "moments_muB": {"cell": 0.0, "C83": 0.71, "Ge10": -0.5}, "gap_eV": {"r²SCAN+rVV10": 0.77, "HSE06-D3(BJ)": 1.1}, "dipole_e_Å": -0.06, "other_bonds_since_the_reactants": "Ge8–C84 formed"}, {"state": "the path's start", "is": "a minimum", "energy_eV": -0.15, "lengths_Å": {"C83–Ge8": 3.64, "C84–Ge10": 3.68}}, {"state": "saddle 1", "is": "a saddle", "energy_eV": -0.05, "lengths_Å": {"C83–Ge8": 2.67, "C84–Ge10": 3.67}, "imaginary_wavenumber_per_cm": 195, "stiff_vibrations_per_cm": [1914, 2033, 2033, 2037, 2045, 3371, 3456], "bonded_neighbours_Å": {"Ge8": "Ge4 2.43, Ge5 2.44, Ge20 2.44", "Ge10": "Ge2 2.43, Ge1 2.43, Ge22 2.44", "C83": "H86 1.07, C84 1.22", "C84": "H85 1.06, C83 1.22"}, "loewdin_charges_e": {"Ge8": 0.07, "Ge10": 0.01, "C83": -0.18, "C84": -0.14, "mean of all atoms": 0.03}, "moments_muB": {"cell": 0.0, "Ge10": -0.5, "Ge8": 0.38, "C84": 0.22}, "gap_eV": {"r²SCAN+rVV10": 0.56, "HSE06-D3(BJ)": 0.86}, "dipole_e_Å": 0.05}, {"state": "intermediate 1", "is": "a minimum", "energy_eV": -2.26, "lengths_Å": {"C83–Ge8": 1.98, "C84–Ge10": 1.98}, "stiff_vibrations_per_cm": [1489, 2033, 2033, 2039, 2047, 3115, 3123], "bonded_neighbours_Å": {"Ge8": "C83 1.98, Ge4 2.43, Ge20 2.46, Ge5 2.47", "Ge10": "C84 1.98, Ge2 2.43, Ge22 2.46, Ge1 2.47", "C83": "H86 1.09, C84 1.34, Ge8 1.98", "C84": "H85 1.09, C83 1.34, Ge10 1.98"}, "loewdin_charges_e": {"Ge8": 0.27, "Ge10": 0.27, "C83": -0.31, "C84": -0.31, "mean of all atoms": 0.03}, "gap_eV": {"r²SCAN+rVV10": 1.95, "HSE06-D3(BJ)": 2.35}, "dipole_e_Å": -0.04}, {"state": "intermediate 2", "is": "a minimum", "energy_eV": -0.53, "lengths_Å": {"C83–Ge8": 2.0, "C84–Ge10": 3.5}}, {"state": "saddle 2", "is": "a saddle", "energy_eV": -0.49, "lengths_Å": {"C83–Ge8": 2.01, "C84–Ge10": 3.23}, "imaginary_wavenumber_per_cm": 459, "stiff_vibrations_per_cm": [1618, 2026, 2030, 2032, 2041, 3009, 3265], "bonded_neighbours_Å": {"Ge8": "C83 2.01, Ge20 2.43, Ge4 2.44, Ge5 2.44", "Ge10": "Ge22 2.43, Ge2 2.44, Ge1 2.45", "C83": "H86 1.10, C84 1.28, Ge8 2.01", "C84": "H85 1.07, C83 1.28"}, "loewdin_charges_e": {"Ge8": 0.26, "Ge10": -0.03, "C83": -0.33, "C84": -0.12, "mean of all atoms": 0.03}, "moments_muB": {"cell": 0.0, "C84": 0.49, "Ge10": -0.35}, "gap_eV": {"r²SCAN+rVV10": 0.85, "HSE06-D3(BJ)": 1.17}, "dipole_e_Å": 0.06}, {"state": "the path's end", "is": "a minimum", "energy_eV": -2.73, "lengths_Å": {"C83–Ge8": 1.99, "C84–Ge10": 1.99}, "stiff_vibrations_per_cm": [1501, 2024, 2025, 2029, 2038, 3044, 3073], "bonded_neighbours_Å": {"Ge8": "C83 1.99, Ge20 2.40, Ge4 2.44, Ge5 2.49", "Ge10": "C84 1.99, Ge22 2.40, Ge2 2.44, Ge1 2.50", "C83": "H86 1.09, C84 1.35, Ge8 1.99", "C84": "H85 1.09, C83 1.35, Ge10 1.99"}, "loewdin_charges_e": {"Ge8": 0.26, "Ge10": 0.26, "C83": -0.32, "C84": -0.32, "mean of all atoms": 0.03}, "gap_eV": {"r²SCAN+rVV10": 1.96, "HSE06-D3(BJ)": 2.34}, "dipole_e_Å": 0.12}]}, "structures": {"about": "Positions in Å of the reacting groups and the atoms that hold them, with the vacuum along +z. The slab is periodic in its plane, so two bonded atoms may be printed a cell apart. The minima and saddles are r²SCAN+rVV10's.", "the path's start": "Ge1 0.01 11.29 15.20; Ge2 4.00 11.28 15.21; Ge4 2.02 4.28 15.21; Ge5 6.00 4.27 15.20; Ge8 4.01 5.68 15.24; Ge10 2.00 9.89 15.23; Ge20 4.00 7.07 13.24; Ge22 2.01 8.48 13.23; C83 3.60 7.71 18.23; C84 2.41 7.84 18.25; H85 1.35 7.93 18.27; H86 4.66 7.61 18.21", "saddle 1": "Ge1 0.01 11.30 15.20; Ge2 3.99 11.29 15.21; Ge4 2.01 4.27 15.21; Ge5 6.00 4.26 15.19; Ge8 4.01 5.66 15.24; Ge10 1.99 9.89 15.25; Ge20 4.00 7.07 13.25; Ge22 2.00 8.49 13.25; C83 3.93 7.10 17.49; C84 2.78 7.35 17.78; H85 1.72 7.45 17.85; H86 4.99 7.10 17.56", "saddle 2": "Ge1 0.04 11.25 15.22; Ge2 3.99 11.27 15.20; Ge4 1.99 4.26 15.18; Ge5 5.98 4.28 15.19; Ge8 3.97 5.67 15.18; Ge10 2.03 9.82 15.25; Ge20 3.99 7.10 13.21; Ge22 1.99 8.50 13.22; C83 3.91 6.64 16.94; C84 3.27 7.69 17.32; H85 2.65 8.57 17.37; H86 4.48 6.08 17.68", "the path's end": "Ge1 0.15 11.09 15.27; Ge2 4.03 11.24 15.18; Ge4 1.97 4.32 15.18; Ge5 5.86 4.47 15.27; Ge8 3.82 5.91 15.17; Ge10 2.18 9.65 15.17; Ge20 4.00 7.10 13.09; Ge22 2.00 8.46 13.09; C83 3.34 7.20 16.60; C84 2.68 8.37 16.61; H85 2.47 8.79 17.59; H86 3.58 6.79 17.59"}, "notes_on_the_results": {"doubts": ["The path's start lies 0.43 eV above the adsorbed complex. No path up to it was converged, so a higher saddle may lie there. Or a much easier way may start from that complex.", "Intermediate 2 lies 1.73 eV above intermediate 1. No path up to it was converged, so a higher saddle may lie there.", "One of the potential's lowest adsorbed complexes reacted as DFT relaxed it, by this step or another, so there may be a way with no barrier, or a deeper well before the saddle.", "At saddle 2 none of the step's own bonds is clearly forming or breaking: each is either well beyond a bond's length or little changed by the unstable mode, in which H85 moves most. So it's either a very loose saddle or that of another motion on the way, such as a group's turning. Values that rest on it are this path's, and a better path may lie lower."]}, "run_times": ["relaxations with the learned potential PET-MAD and D3(BJ) (82 atoms): 38 s on 8 vCPUs (Intel Xeon).", "r²SCAN+rVV10 relaxation in our DFT code, with the learned potential PET-MAD choosing the steps, 11 runs (82 to 86 atoms): 247 to 3,051 s each on 16 vCPUs (AMD EPYC, Intel Xeon).", "r²SCAN+rVV10 single point in our DFT code, with a search for lower electronic states, 21 runs (82 to 86 atoms): 268 to 1,248 s each on 16 vCPUs (AMD EPYC, AMD EPYC 9755, Intel Xeon, Intel Xeon 6975P-C, Intel Xeon Platinum 8488C).", "search for the step's paths with the learned potential PET-MAD and D3(BJ), 2 runs (86 atoms): 2,480 to 4,725 s each on 16 vCPUs (AMD EPYC).", "r²SCAN+rVV10 relaxation of a molecule in our DFT code, with the learned potential PET-MAD choosing the steps (4 atoms): 30 s on 8 vCPUs (AMD EPYC).", "r²SCAN+rVV10 single point of a molecule in our DFT code, with a search for lower electronic states (4 atoms): 27 s on 8 vCPUs (AMD EPYC).", "r²SCAN+rVV10 search for saddles and their ends in our DFT code, with the learned potential PET-MAD choosing the steps, 2 runs (86 atoms): 15,892 to 27,927 s each on 16 vCPUs (AMD EPYC, Intel Xeon).", "rev-vdW-DF2 single point of a molecule in our DFT code, with a search for lower electronic states (4 atoms): 10 s on 8 vCPUs (AMD EPYC).", "RPBE single point of a molecule in our DFT code, with a search for lower electronic states (4 atoms): 5 s on 8 vCPUs (AMD EPYC).", "HSE06-D3(BJ) single point of a molecule in our DFT code, with a search for lower electronic states (4 atoms): 11 s on 8 vCPUs (AMD EPYC).", "rev-vdW-DF2 single point in our DFT code, with a search for lower electronic states (82 atoms): 189 s on 16 vCPUs (AMD EPYC).", "RPBE single point in our DFT code, with a search for lower electronic states (82 atoms): 190 s on 16 vCPUs (Intel Xeon).", "HSE06-D3(BJ) single point in our DFT code, with a search for lower electronic states (82 atoms): 22 s on one H100.", "rev-vdW-DF2 single points on 5 structures in our DFT code, with a search for lower electronic states (86 atoms): 1,482 s on 16 vCPUs (AMD EPYC 9755).", "RPBE single points on 5 structures in our DFT code, with a search for lower electronic states (86 atoms): 2,405 s on 16 vCPUs (Intel Xeon).", "HSE06-D3(BJ) single points on 5 structures in our DFT code, with a search for lower electronic states (86 atoms): 132 s on one H100.", "r²SCAN+rVV10 force constants by finite differences in our DFT code, 9 runs (82 to 86 atoms): 2,480 to 15,784 s each on 16 vCPUs (AMD EPYC, AMD EPYC 9755, Intel Xeon).", "r²SCAN+rVV10 force constants by finite differences in our DFT code (4 atoms): 42 s on 8 vCPUs (AMD EPYC).", "rev-vdW-DF2 single points on 3 structures in our DFT code, with a search for lower electronic states (86 atoms): 780 s on 16 vCPUs (Intel Xeon).", "RPBE single points on 3 structures in our DFT code, with a search for lower electronic states (86 atoms): 1,137 s on 16 vCPUs (Intel Xeon).", "HSE06-D3(BJ) single points on 3 structures in our DFT code, with a search for lower electronic states (86 atoms): 76 s on one H100."]}